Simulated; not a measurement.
{"material": "amorphous As₄₃Sb₁₉Se₃₈", "family": "selector and phase-change alloys", "design": {"base": "As", "second": "Se", "second_percent": 38, "third": "Sb", "third_percent": 19, "fourth": null, "fourth_percent": 0}, "nominal_atomic_percent": {"As": 43.0, "Sb": 19.0, "Se": 38.0}, "method": "One cell of this glass, which learned potentials quenched from the melt and DFT then relaxed. One cell's values scatter about the glass's. The melts were cooled under a load, which was chosen to bring six trial glasses near their measured densities. So fast a quench leaves more disorder than a real glass has, and the composition may really crystallise or unmix. VASP then calculated the cells in r²SCAN+rVV10 at one k-point, without spin. A cell counts as relaxed if no force is over 0.15 eV/Å. A learned potential proposes how the ions follow a strain or a field, and directions in which it slides are pinned. That can leave one cell's modulus a fifth too high. The moduli are Voigt's averages, an upper bound. Neighbours are counted within 0.4 Å of the sum of their covalent radii but not across four-membered rings, and their means are over the atoms. The mean bond length averages each kind of bond's median. The formation energy is from the elements' crystals and molecules, whose runs had their own cutoff and k-meshes, with no correction. The electrons' responses are plain r²SCAN's. The spectrum is of independent electrons on a finer mesh, with the empty bands raised by HSE06's shift. Tauc's line is fitted where α is 100,000 to 400,000 per cm. The index is at 1550 nm, from that spectrum alone. The index leaves out the defects' absorption, below the Tauc gap or under 0.25 eV in r²SCAN. A nearly gapless cell's index can be a fifth from the others'.", "check_against_measurements": {"summary": "Against measurements on chalcogenide films and glasses, this method's mean error, and its root-mean-square error in a change, were: density 3% low and 4% (32 cases, and 1 with no value); Young's modulus 14% low and 20% (32 cases); index 7% high and 11% (18 cases); dielectric constant κ 4% high and 24% (8 cases, and 2 with no value); Tauc gap 22% low and 29% (27 cases). Over amorphous materials of all sorts, they were 1% high and 2% for 50 bond lengths, and 1% high and 13% for 53 coordination numbers. Between like materials the Tauc gap did no better than predicting no change. There were too few cases to judge dielectric constant κ. No formation energy or thermal conductivity was compared.", "properties": {"density": {"bar": "met", "least_change_taken_as_resolved": "10%"}, "Young's modulus": {"bar": "missed, with an error in a change of 20%, against a bar of 13% and 44% for predicting no change", "least_change_taken_as_resolved": "22%"}, "refractive index": {"bar": "missed, with an error in a change of 11%, against a bar of 3.5% and 22% for predicting no change", "least_change_taken_as_resolved": "13%"}, "mean bond length": {"bar": "missed, with an error in a change of 2.7% among films, against a bar of 2% and 22% for predicting no change", "least_change_taken_as_resolved": "4%"}, "mean coordination number": {"bar": "missed, with an error in a change of 13% (15% among films), against a bar of 10% and 69% for predicting no change", "least_change_taken_as_resolved": "17%"}}, "failed": {"Tauc gap, between like materials": "an error in a change of 29%, against a bar of 9% and 24% for predicting no change"}}, "atoms_in_the_cell": {"As": 43, "Sb": 19, "Se": 38}, "density_g_per_cm3": 4.871, "youngs_modulus_gpa": 16.947, "mean_coordination": 2.68, "mean_bond_length_angstrom": 2.548, "formation_energy_ev_per_atom": -0.026, "refractive_index": 3.406, "tauc_gap_ev": 1.131, "bulk_modulus_gpa": 15.228, "shear_modulus_gpa": 6.446, "hse06_gap_between_levels_at_gamma_ev": 1.058, "failures": ["It gave no response to a field. Its Born charges missed their sum rule by over 0.1 e an atom, as a stalled run's can, and it is left out."], "structure_from_the_learned_potential": {"cubic_cell_side_angstrom": 14.199, "positions_angstrom": {"As": [[11.99, 2.285, 5.395], [4.176, 13.455, 8.1], [10.729, 0.67, 0.816], [9.995, 8.407, 1.392], [2.976, 3.347, 2.503], [12.034, 6.55, 9.294], [10.483, 11.87, 2.858], [7.993, 10.054, 5.542], [4.27, 10.986, 5.424], [10.405, 7.982, 8.072], [2.583, 10.067, 2.294], [9.244, 1.152, 3.757], [7.909, 5.881, 3.303], [8.272, 12.191, 4.322], [13.714, 8.183, 13.902], [5.755, 12.764, 6.31], [2.349, 10.188, 12.357], [0.808, 4.348, 13.418], [11.538, 7.76, 11.42], [3.3, 9.069, 0.121], [3.315, 11.236, 8.89], [8.986, 8.198, 13.335], [8.999, 4.623, 1.473], [13.411, 9.156, 1.963], [1.51, 11.52, 7.194], [4.889, 9.953, 7.556], [3.462, 1.4, 13.703], [12.098, 10.781, 4.401], [11.906, 2.836, 1.136], [14.007, 8.014, 8.907], [10.357, 3.305, 3.007], [7.685, 8.027, 2.149], [11.313, 14.157, 3.093], [1.321, 7.94, 2.662], [13.878, 2.365, 2.604], [1.706, 7.208, 0.323], [0.474, 11.253, 1.675], [5.92, 9.704, 4.165], [1.403, 2.534, 0.776], [7.086, 11.127, 7.6], [10.084, 6.133, 12.543], [0.996, 6.916, 10.796], [9.722, 9.009, 10.222]], "Sb": [[0.528, 6.442, 6.844], [3.838, 6.034, 4.786], [7.06, 10.57, 12.462], [4.803, 2.318, 6.896], [7.225, 3.295, 10.273], [11.846, 5.656, 4.216], [4.687, 7.286, 8.14], [12.43, 10.522, 7.957], [3.971, 12.78, 11.699], [11.197, 6.065, 0.874], [0.48, 2.936, 7.932], [13.485, 1.009, 11.081], [2.861, 3.434, 11.922], [11.174, 11.124, 0.226], [7.199, 14.191, 13.041], [8.394, 6.162, 7.889], [5.893, 0.934, 3.394], [5.269, 4.31, 1.355], [9.746, 0.316, 10.086]], "Se": [[1.486, 1.319, 9.697], [5.14, 1.055, 11.722], [0.08, 4.566, 3.412], [9.495, 7.043, 4.65], [13.198, 3.383, 12.132], [2.986, 8.324, 10.97], [7.275, 12.565, 10.828], [6.689, 1.895, 1.129], [12.232, 13.46, 13.807], [2.188, 5.318, 9.59], [13.613, 0.978, 6.522], [7.724, 1.26, 8.72], [14.186, 12.138, 8.974], [2.339, 13.704, 6.552], [5.977, 7.137, 5.836], [2.464, 3.233, 6.24], [14.174, 10.048, 12.408], [11.663, 2.019, 9.494], [6.841, 7.437, 14.153], [9.09, 1.694, 12.193], [4.274, 6.882, 2.425], [9.416, 4.561, 9.647], [5.141, 11.911, 13.858], [10.958, 11.08, 9.989], [1.97, 13.832, 12.997], [14.12, 12.043, 3.907], [11.791, 4.41, 6.533], [3.314, 1.02, 3.019], [9.826, 1.437, 6.048], [12.982, 7.727, 5.371], [8.597, 11.655, 0.113], [4.735, 4.874, 13.08], [2.438, 8.014, 5.945], [6.485, 11.729, 2.829], [5.456, 4.256, 8.462], [11.271, 12.178, 6.174], [6.859, 7.459, 9.603], [6.032, 3.215, 4.731]]}}, "structure_relaxed_by_dft": {"cubic_cell_side_angstrom": 14.276, "positions_angstrom": {"As": [[11.914, 2.489, 5.377], [4.304, 13.502, 7.984], [11.016, 0.748, 0.836], [9.464, 8.667, 1.164], [2.85, 3.171, 2.393], [12.257, 6.734, 9.487], [10.627, 12.057, 3.004], [8.371, 10.069, 5.888], [4.577, 10.664, 5.653], [10.638, 7.858, 7.978], [2.617, 10.245, 2.266], [9.215, 1.307, 3.69], [7.788, 5.894, 3.066], [8.503, 12.199, 4.501], [13.752, 8.442, 13.914], [5.912, 12.66, 6.308], [2.44, 10.275, 12.371], [0.587, 4.178, 13.469], [11.462, 8.154, 11.376], [3.315, 9.212, 0.1], [3.486, 11.319, 8.925], [8.639, 8.467, 13.056], [8.982, 4.715, 1.249], [13.182, 9.722, 1.662], [1.655, 11.444, 7.2], [5.177, 9.778, 7.877], [3.399, 1.315, 13.333], [12.393, 11.092, 4.456], [12.027, 3.002, 1.184], [14.132, 8.285, 8.994], [10.346, 3.506, 2.93], [7.168, 7.905, 1.763], [11.344, 0.132, 3.196], [1.7, 7.943, 2.668], [13.892, 2.566, 2.735], [1.656, 7.389, 0.227], [0.602, 11.513, 1.587], [6.382, 9.476, 4.47], [1.151, 2.345, 0.752], [7.245, 11.236, 7.825], [9.975, 6.489, 12.422], [1.036, 7.066, 10.819], [9.657, 9.113, 9.927]], "Sb": [[0.511, 6.578, 7.007], [3.858, 6.001, 5.012], [7.161, 11.129, 13.964], [4.311, 2.332, 6.804], [7.76, 3.024, 10.436], [11.984, 5.948, 4.131], [5.01, 6.578, 8.363], [12.526, 10.711, 7.873], [4.249, 12.656, 11.769], [10.94, 6.463, 0.694], [0.217, 3.025, 8.095], [13.755, 0.655, 11.131], [2.609, 3.406, 11.834], [11.253, 11.226, 0.443], [6.999, 0.247, 13.329], [8.834, 5.782, 7.93], [5.762, 0.845, 3.462], [5.092, 4.211, 1.204], [9.892, 14.212, 10.864]], "Se": [[1.481, 1.268, 9.531], [4.913, 0.968, 11.384], [0.109, 4.845, 3.315], [9.331, 7.277, 4.23], [13.203, 3.062, 12.084], [3.086, 8.368, 11.023], [7.3, 12.29, 11.612], [6.717, 2.092, 1.367], [12.653, 13.485, 14.235], [2.02, 5.473, 9.385], [13.562, 1.176, 6.509], [8.008, 0.7, 9.206], [0.124, 12.174, 8.931], [2.499, 13.556, 6.345], [6.149, 6.836, 5.985], [2.125, 3.68, 6.367], [0.067, 10.183, 12.333], [11.744, 1.08, 9.468], [6.713, 7.196, 13.753], [9.108, 1.918, 12.554], [3.966, 7.025, 2.587], [9.956, 4.108, 9.589], [4.907, 12.446, 0.095], [10.838, 11.253, 9.749], [1.999, 13.706, 12.748], [0.022, 12.453, 3.773], [11.854, 4.655, 6.453], [3.281, 0.831, 2.757], [9.725, 1.646, 6.022], [13.12, 7.934, 5.356], [8.642, 13.065, 0.628], [4.718, 4.529, 12.958], [2.572, 7.968, 6.157], [6.803, 11.45, 3.001], [5.45, 3.849, 8.568], [11.526, 12.519, 6.176], [7.202, 6.86, 9.713], [5.738, 3.142, 4.747]]}}, "run_times": ["melt and quench on a learned NEP in LAMMPS, and an anneal on PET-MAD-S 1.6, 6 runs (100 atoms): 764 to 1,491 s each on 4 vCPUs (AMD EPYC, Intel Xeon).", "r²SCAN+rVV10 relaxation in VASP, 6 runs (100 atoms): 454 to 1,659 s each on 16 vCPUs (AMD EPYC).", "r²SCAN response to a field in VASP, 4 runs (100 atoms): 1,320 to 5,864 s each on 16 vCPUs (AMD EPYC, Intel Xeon).", "r²SCAN+rVV10 force constants in VASP, 3 runs (100 atoms): 571 to 677 s each on 16 vCPUs (AMD EPYC).", "r²SCAN+rVV10 elastic constants in VASP, with no result, 2 runs: 1,078 to 1,294 s each on 16 vCPUs (AMD EPYC).", "HSE06 levels in VASP, 4 runs (100 atoms): 181 to 273 s each on 16 vCPUs (AMD EPYC).", "r²SCAN optical spectrum in VASP, 4 runs (100 atoms): 399 to 510 s each on 16 vCPUs (AMD EPYC, Intel Xeon).", "r²SCAN+rVV10 elastic constants in VASP, 4 runs (100 atoms): 836 to 1,468 s each on 16 vCPUs (AMD EPYC, Intel Xeon)."]}